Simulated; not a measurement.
{"formula": "Zr2Sb2S7", "space_group": "Imm2", "property": "surface energy and band edges", "of": {"face": "(0 0 1)", "terminations": ["2 S, with 2 S at 0.58 Å and Zr at 1.54 Å beneath it as cut", "S, with Zr at 1.85 Å beneath it as cut"]}, "method": {"name": "r²SCAN+rVV10 on a slab", "program": "dft"}, "notes": ["The cut isn't flat, but goes round some atoms.", "The cut breaks 4.0 Sb–S (2.99 Å) and 4.0 Zr–S (2.72 Å) bonds per nm², for the two new faces together.", "The slab's two sides differ, so its energy and stress are their means, and any pair of numbers is in the order of the terminations.", "The slab is bare and stoichiometric. A learned potential (PET-OMat) chose its cut.", "The values leave out spin–orbit coupling.", "The remaining notes are on the crystal's structure and ground state.", "Without spin–orbit coupling, a narrow gap in r²SCAN+rVV10 of a compound of Sb, Te, Hg or Tl can be too wide as well as too narrow."], "caution": "Some of these results are doubtful; see the notes after them.", "structure": {"cell": {"a": 3.691, "b": 13.596, "c": 11.234}, "sites": [["Zr", "2a", 0, 0, 0], ["Zr", "2b", 0, 0.5, 0.2041], ["Sb", "4d", 0, 0.216, 0.4916], ["S", "2a", 0, 0, 0.5397], ["S", "4d", 0, 0.1119, 0.8238], ["S", "4d", 0, 0.3076, 0.1375], ["S", "4d", 0, 0.3884, 0.586]], "relaxed_in": "r²SCAN+rVV10", "starting_structure": "a calculated one from the Alexandria database", "slab": {"atoms": 33, "thickness_A": 16.9, "surface_cell": {"a": 3.69, "b": 13.6, "gamma": 90.0}}}, "values": {"mean_surface_energy_J_per_m2": null, "ionisation_energy_eV": null, "electron_affinity_eV": null}, "ground_state": {"method": "r²SCAN+rVV10", "program": "dft", "energy_above_hull_meV_per_atom": 88, "magnetic_order": "none"}, "notes_on_the_results": {"notes": ["As cut, the slab has an electric field inside, from a polar cut or from charge that passes between its sides, and it wasn't relaxed. Another termination of this face needn't have one. Such a field tilts a slab's levels, and makes its energy depend on its thickness. So its figures are unreliable, and none is given as a value.", "The remaining notes are on the crystal's structure and ground state.", "The crystal's relaxation moved far from the starting structure."], "on_the_method": {"known_error": "None applies, since it gives no value."}}, "run_times": {"this_property": ["The learned potential PET-OMat, first guess at the structure, which DFT may not use (11 atoms): 9 s on 4 vCPUs (AMD EPYC).", "The learned potential PET-OMat, screening and relaxations of candidate slabs, 5 runs (at most 128 atoms): from 60 s (1 face) to 4.7 min (15 faces) on 16 vCPUs, summing to 13 min.", "r²SCAN+rVV10 single point, 6 runs (cell with vacuum): from 17 s (33 atoms, 12 k-points) to 51 s (55 atoms, 6 k-points) on 16 vCPUs, summing to 2.9 min.", "r²SCAN+rVV10 single point, 7 runs: from 10 s (11 atoms, 54 k-points) to 40 s (22 atoms, 8 k-points, cell with vacuum) on 4 vCPUs, summing to 2.1 min.", "r²SCAN+rVV10 relaxation in a fixed cell, 3 runs (cell with vacuum): from 16 s (22 atoms, 10 k-points, 8 steps) to 59 s (33 atoms, 10 k-points, 6 steps) on 16 vCPUs, summing to 2.2 min.", "r²SCAN+rVV10 single point with band energies (33 atoms, 12 k-points, bands at 21 k-points, cell with vacuum): 41 s on 16 vCPUs (AMD EPYC).", "r²SCAN+rVV10 single point with band energies, 2 runs (11 atoms, bands at 1 k-point): 9 s (24 k-points) and 11 s (81 k-points) on 4 vCPUs (AMD EPYC).", "HSE06 single point with band energies (11 atoms, 81 k-points, bands at 6 k-points): 42 s on 16 vCPUs (AMD EPYC).", "HSE06 single point (22 atoms, 8 k-points, cell with vacuum): 46 s on 16 vCPUs (AMD EPYC).", "Together these used 5.5 vCPU-hours.", "These runs were for 5 cuts of its faces together."]}}